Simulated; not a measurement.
{"formula": "TiFe2B4", "space_group": "Immm", "property": "relaxed structure and formation energy", "method": {"name": "r²SCAN", "program": "dft", "known_error": "On magnetic metals in our tests, it missed measured formation enthalpies by 0.08 eV per atom and volumes by 2% on average. Its competing phases and elements may have used any of our builds. Put on one zero, their energies agreed within 0.13 meV per atom in nine of ten, but about one magnetic run in fifty ended in another state."}, "notes": ["A learned potential took the relaxation's first steps, and DFT finished it. No distortion of lower symmetry was looked for, except any that an order of spins or orbitals brings, so the crystal may be unstable against one.", "The hull is built from a list of measured and predicted phases of these elements, in the same method. Most of those were relaxed by a learned potential and then loosely by DFT, which in a few left the potential's cell as it was.", "In our tests the cohesive energies of 22 transition metals missed by 0.4 eV per atom on average, and a compound carries its elements' errors in proportion.", "The states at the Fermi level are averaged over about 0.1 eV.", "A label such as B1 counts that element's sites, in the structure's order.", "The formation energy is relative to ω-Ti (lower in r²SCAN than its usual form), ferromagnetic bcc Fe and α-rhombohedral B.", "Our list of phases has no other structure of this formula, so none was compared.", "r²SCAN puts the magnetic metals Cr, Fe and Co too low in energy beside many of their compounds, so one that has been made can seem unstable, most of all where that element is among its competing phases. In our tests, the formation energies of CoSb, Co₂P, Zr₂Co, HfCo₂, FeGe, FeSi and Cr₃Si lay about 0.1 to 0.2 eV per atom above measured ones, but those of Pt's alloys with Cr or Fe (CrPt₃, FePt, FePt₃ and Fe₃Pt) lay about as far below.", "r²SCAN can give a metal moments that are too large, or that the real one lacks, and can choose the wrong order."], "caution": "Some of these results are doubtful; see the notes after them.", "structure": {"cell": {"a": 2.98, "b": 3.082, "c": 12.741}, "sites": [["Ti", "2a", 0, 0, 0], ["Fe", "4j", 0.5, 0, 0.1888], ["B", "4i", 0, 0, 0.431], ["B", "4j", 0.5, 0, 0.3585]], "relaxed_in": "r²SCAN", "before_relaxation": {"source": "a calculated one from the Alexandria database", "space_group": "Immm", "cell": {"a": 2.98, "b": 3.08, "c": 12.595}, "sites": [["Ti", "2a", 0, 0, 0], ["Fe", "4j", 0.5, 0, 0.1868], ["B", "4i", 0, 0, 0.4295], ["B", "4j", 0.5, 0, 0.3537]]}}, "values": {"formation_energy_eV_per_atom": -0.575, "energy_above_hull_meV_per_atom": 55, "cohesive_energy_eV_per_atom": 6.11, "band_gap_eV": 0.0, "states_at_fermi_level_per_eV_per_atom": 0.33, "unenhanced_sommerfeld_coefficient_mJ_per_K2_per_mol_of_atoms": 0.78, "density_g_per_cm3": 5.76, "volume_Å3_per_atom": 8.36, "magnetic_order": "ferromagnetic", "kind_of_order_is_decided_in_this_method": false, "net_moment_μB_per_formula_unit": 4.46, "dimensions_of_bonding": 3, "is_polar": false, "nearest_neighbours_Å": {"B–B": 1.75, "Fe–B": 2.16, "Ti–B": 2.32}, "neighbours": {"Ti": "12 B (8 at 2.32 and 4 at 2.37 Å), 4 Fe at 2.83 Å and 4 Ti (2 at 2.98 and 2 at 3.08 Å)", "Fe": "7 B (1 at 2.16, 2 at 2.17 and 4 at 2.23 Å), 4 Fe at 2.65 Å and 2 Ti at 2.83 Å", "B1": "3 B (2 at 1.75 and 1 at 1.76 Å), 2 Fe at 2.17 Å and 4 Ti at 2.32 Å", "B2": "2 B at 1.75 Å (116° apart), 5 Fe (1 at 2.16 and 4 at 2.23 Å) and 2 Ti at 2.37 Å"}, "lowest_mixture_of_other_formulas": [{"formula": "FeB", "space_group": "Cmcm", "share_of_atoms": 0.571, "formation_energy_eV_per_atom": -0.265, "structure_is_from": "the Materials Project"}, {"formula": "TiB2", "space_group": "P6/mmm", "share_of_atoms": 0.429, "formation_energy_eV_per_atom": -1.115, "structure_is_from": "the Materials Project"}], "energy_above_that_mixture_meV_per_atom": 55}, "notes_on_the_results": {"notes": ["The relaxed crystal is itself among the listed phases, one from Alexandria.", "The magnetic order is undecided, since the lowest states are too close to rank with confidence."]}, "run_times": {"relaxation_and_ground_state": ["The learned potential PET-OMat, first guess at the structure, which DFT may not use (7 atoms): 6 s on 4 vCPUs (AMD EPYC).", "r²SCAN single point, 8 runs (7 atoms): from 7 s (160 k-points, spin-polarised) to 19 s (800 k-points, spin-polarised, light settings) on 4 vCPUs, summing to 1.7 min.", "r²SCAN single point, 17 runs (spin-polarised): from 8 s (14 atoms, 400 k-points, light settings) to 36 s (28 atoms, 400 k-points) on 16 vCPUs (AMD EPYC), summing to 3.8 min.", "r²SCAN relaxation, 7 runs (spin-polarised): from 12 s (7 atoms, 675 k-points, 9 steps) to 36 s (28 atoms, 180 k-points, 7 steps) on 16 vCPUs (AMD EPYC), summing to 2.3 min.", "r²SCAN relaxation (7 atoms, 675 k-points, 7 steps): 19 s on 4 vCPUs (Intel Xeon).", "r²SCAN single point with band energies (7 atoms, 1,600 k-points, bands at 571 k-points, spin-polarised): 18 s on 16 vCPUs (AMD EPYC).", "Together these used 1.9 vCPU-hours."]}}